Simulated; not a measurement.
{"formula": "Sn5Sb4As", "space_group": "I4/mmm", "property": "Mössbauer parameters", "of": {"nucleus": "121Sb"}, "method": {"name": "r²SCAN+rVV10", "program": "dft", "known_error": "In our tests its isomer shifts missed 16 measured ones by 0.5 mm/s on average, and its quadrupole couplings missed 83 measured ones of various elements, three of them Sb's, by 10% in the median."}, "notes": ["The parameters are for atoms at rest. Velocities are for the γ ray of 37.13 keV. The coupling is eQVzz, for the ground level's tabulated quadrupole moment Q of −543 mb (Stone, IAEA, INDC(NDS)-0833, 2021). A site's number counts its element's sites in the structure's order.", "The isomer shift is against InSb, from the density at the nucleus by a straight line that is fitted to the measured shifts of 16 sites. In our tests that line put InSb itself at +0.47 mm/s, and not at zero. How well it ranks similar crystals hasn't been tested.", "Spin–orbit coupling is left out, which can move the gradients at and beside Sn and Sb. In our tests it moved some heavy elements' by next to nothing, and Bi's in Bi₂Se₃ by over half."], "caution": "Some of these results are doubtful; see the notes after them.", "values": {"sites": {"Sb1": {"isomer_shift_mm_per_s": -1.3, "quadrupole_coupling_mm_per_s": -0.16}, "Sb2": {"isomer_shift_mm_per_s": -1.31, "quadrupole_coupling_mm_per_s": 0.62, "Vzz_1e21_V_per_m2": -1.42, "asymmetry": 0, "Vzz_axis": "along c (towards a neighbouring Sn)"}}, "mean_isomer_shift_mm_per_s": -1.3}, "structure": {"cell": {"a": 4.276, "c": 30.084}, "sites": [["Sn", "2a", 0, 0, 0], ["Sn", "4e", 0, 0, 0.2013], ["Sn", "4e", 0, 0, 0.4057], ["Sb", "4e", 0, 0, 0.0996], ["Sb", "4e", 0, 0, 0.302], ["As", "2b", 0, 0, 0.5]], "relaxed_in": "r²SCAN+rVV10", "starting_structure": "a calculated one from the Alexandria database"}, "ground_state": {"method": "r²SCAN+rVV10", "program": "dft", "energy_above_hull_meV_per_atom": 23, "magnetic_order": "none"}, "notes_on_the_results": {"notes": ["At Sb1, a coarser mesh of k-points changes the quadrupole coupling by 0.11 mm/s.", "So its gradient, in 10²¹ V/m², isn't given as a value: Vzz = +0.37 along c (towards a neighbouring Sn) and η = 0.", "By Löwdin's projections, Sb1's valence shell holds 1.65 s and 3.34 p electrons, of which the p orbital along the axis of Vzz holds 1.11 electrons, and the two across it 1.11 each on average; Sb2's valence shell holds 1.66 s and 3.35 p electrons, of which the p orbital along the axis of Vzz holds 1.13 electrons, and the two across it 1.11 each on average. These counts move charge from anions to cations, so they compare only between sites with like neighbours, and to about 0.03 electron. In our tests an imbalance of under 0.2 electron followed the gradient poorly. In a few test crystals an s electron was worth about −19 mm/s of shift, and a p electron +1."]}, "run_times": {"this_property": ["r²SCAN+rVV10 single point with electric field gradients, 2 runs (10 atoms): 10 s (675 k-points) and 27 s (1,600 k-points) on 16 vCPUs (Intel Xeon).", "r²SCAN+rVV10 single point (10 atoms, 324 k-points): 59 s on 4 vCPUs (Intel Xeon).", "Together these used 14 vCPU-minutes."]}}